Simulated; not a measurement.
{"formula": "Mg8CoAg2", "space_group": "Immm", "property": "orbital make-up of the electronic states", "method": {"name": "r²SCAN, with Löwdin's projections of the states", "program": "our DFT code", "known_error": "In our tests on 61 crystals, our DFT code and VASP agreed within 0.05 eV on a centre and 1 point on a share nine times in ten, but another choice of orbitals often changes a share by 10 to 60% of itself, and typically moves a centre by 0.1 eV, or by 0.3 for an early metal's d and 0.7 for a metal's p."}, "notes": ["Our DFT code projects the states on free atoms' orbitals, made orthogonal by Löwdin's method, and our own script averages over energy, so counts and shares are approximate.", "A shell's centre is the mean energy of the middle 80% of its filled states, over all its element's atoms, and its marks are the means around their 10% and 90% points. Its count includes its share of the bonds, so a formally empty shell has one too.", "Energies are from the Fermi level, and states are counted down to −12 eV. A shell may have gaps between its marks, so its centre is a mean and needn't be a level. Weight in a distant band can pull a mark far out, and the centre too.", "Densities of states are of both spins, and are converged to about 5%, except beside narrow peaks and in dips. Those at the Fermi level are averaged over about 0.1 eV, so beside a steep edge they take in its tail.", "The remaining notes are on the crystal's structure and ground state.", "r²SCAN puts the magnetic metals Cr, Fe and Co too low in energy beside many of their compounds, so one that has been made can seem unstable, most of all where that element is among its competing phases.", "r²SCAN can give a metal moments that are too large, or that the real one lacks, and can choose the wrong order."], "caution": "Some of these results are doubtful; see the notes after them.", "values": {"filled_shells": {"Co 3d": {"electrons_per_atom": 8.0, "centre_eV": -2.17, "lower_mark_eV": -3.3, "upper_mark_eV": -0.9}, "Ag 4d": {"electrons_per_atom": 9.9, "centre_eV": -5.54, "lower_mark_eV": -5.8, "upper_mark_eV": -5.1}}, "states_at_the_fermi_level_per_eV_per_atom": 0.35, "mean_states_per_eV_per_atom_in_ranges_from_the_fermi_level": {"−1.5 to 0 eV": 0.46, "−0.3 to 0 eV": 0.31, "0 to 0.3 eV": 0.39, "0 to 1.5 eV": 0.33}, "shares_at_the_fermi_level_percent": {"Co 3d": 20, "Ag 4d": 1, "the rest": 79}, "states_at_the_fermi_level_per_eV_per_atom_of_its_element": {"Co 3d": 0.78, "Ag 4d": 0.019}}, "structure": {"cell": {"a": 4.622, "b": 7.678, "c": 12.066}, "sites": [["Mg", "4g", 0, 0.3128, 0], ["Mg", "4i", 0, 0, 0.1357], ["Mg", "8l", 0, 0.2182, 0.3488], ["Co", "2b", 0, 0.5, 0.5], ["Ag", "4j", 0.5, 0, 0.2975]], "relaxed_in": "r²SCAN", "starting_structure": "a calculated one from the Alexandria database"}, "ground_state": {"method": "r²SCAN", "program": "our DFT code", "energy_above_hull_meV_per_atom": 86, "magnetic_order": "antiferromagnetic"}, "notes_on_the_results": {"notes": ["Within 1.5 eV of the Fermi level the density of states, per eV and atom and averaged over about 0.1 eV, is highest (0.68) at −1.25 eV. Within 1.5 eV of the Fermi level it is lowest (0.26) at +0.80 eV.", "The rest of the states lies in shells that aren't named, such as most elements' outer s, or in no orbital, as between the atoms. At the Fermi level it is so large that the named shells are a poor description. Most metals' empty p shells aren't projected on, so their neighbours' counts and shares take in part of that weight."]}, "run_times": {"this_property": ["Our DFT code, r²SCAN single point with density of states (22 atoms, 180 k-points, 900-point k-mesh for the density of states, spin-polarised): 2.8 min on 16 vCPUs (AMD EPYC)."]}}